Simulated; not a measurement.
{"formula": "Bi(SO3)F", "space_group": "P2_1/m", "property": "lattice thermal conductivity", "of": {"temperature_K": 300}, "method": {"name": "harmonic phonons by finite displacements in r²SCAN", "program": "Our DFT code for the forces and phonopy 4.13 for the interpolation, with our own scripts for the force constants and sums", "known_error": "In our tests of r²SCAN, 11 of 136 crystals with a measured structure had an imaginary mode, and in 7 crystals whose lowest mode was at 20i to 73i cm⁻¹, VASP's lay within 9 cm⁻¹ of it."}, "notes": ["Wavevectors q are in the reciprocal axes of the conventional cell.", "The vibrations are calculated without spin–orbit coupling, which can shift them with such heavy atoms.", "The remaining notes are on the crystal's structure and ground state.", "With spin–orbit coupling a gap in r²SCAN is usually too narrow, so it needn't be nearer the real one than the gap without."], "structure": {"cell": {"a": 4.555, "b": 7.05, "c": 6.488, "beta": 89.46}, "sites": [["Bi", "2e", 0.0908, 0.25, 0.1566], ["S", "2e", 0.8598, 0.25, 0.6674], ["O", "2e", 0.1033, 0.25, 0.5039], ["O", "4f", 0.0569, 0.5838, 0.1866], ["F", "2e", 0.6208, 0.25, 0.1953]], "relaxed_in": "r²SCAN", "starting_structure": "a calculated one, made by putting other elements into a structure from the Materials Project or the Crystallography Open Database and relaxing it with the learned potential PET-OMat"}, "values": {"conductivity_W_per_m_K": null}, "ground_state": {"method": "r²SCAN", "program": "our DFT code", "energy_above_hull_meV_per_atom": 105, "magnetic_order": "none"}, "notes_on_the_results": {"notes": ["No conductivity was calculated, since the Boltzmann equation needs every phonon to be real.", "There are imaginary modes at 5 of the 10 wavevectors that were calculated. The lowest calculated mode is 42i cm⁻¹ at q = (1/2, 0, 1/2). It has 50% of its kinetic energy on O and 31% on F. So the crystal would distort at 0 K, unless zero-point motion prevents it. Heat can make such a structure stable, which harmonic phonons can't show.", "The remaining notes are on the crystal's structure and ground state.", "Without spin–orbit coupling, a wide gap in r²SCAN of an oxide of Bi is typically within about 10% of the measured edge of absorption."]}, "run_times": {"this_property": ["Our DFT code, r²SCAN single point, 23 runs (12 atoms, 64 k-points): 12 to 19 s each on 4 vCPUs (AMD EPYC), summing to 6.2 min.", "Our DFT code, r²SCAN single point, 105 runs: from 6 s (24 atoms, 32 k-points) to 39 s (48 atoms, 16 k-points) on 16 vCPUs (AMD EPYC), summing to 29 min.", "Our DFT code, r²SCAN DFPT permittivity and Born charges with their ground state (12 atoms, 48 k-points, further k-points of its own for the field's response): 61 s on 4 vCPUs (Intel Xeon 6975P-C).", "phonopy, phonon spectrum and thermal properties from given force constants (12 atoms): 3 s on 4 vCPUs (AMD EPYC).", "phonopy, phonon density of states from given force constants (12 atoms): 2 s on 4 vCPUs (AMD EPYC).", "Together these used 8.2 vCPU-hours."]}}